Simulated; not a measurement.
{"what": "Decomposition of Ir(Me-amd)(CO)2 in the gas", "formula": "IrC6H9N2O2", "abbreviations": {"Me-amd": "N,N'-dimethylacetamidinate, C4H9N2"}, "about": "The first step by which one uncharged molecule falls into two, in the gas, which competes with atomic layer deposition. Routes of several steps, chains of radicals, reactions between molecules and those on surfaces weren't searched, and any of them can be far faster. The molecule is a precursor, a co-reactant or a possible by-product of a cycle that deposits a conductor, and may never have been made. Formulas show which atoms are joined, and no multiple bonds.", "method": {"program": "The DFT code, in Gaussian basis sets, with all electrons and scalar relativity (X2C), but for the values that are marked as in plane waves.", "search": "The learned potential OrbMol-v2 searched each species' shapes, conformers and spins. It also ranked the breaking of every bond outside a ring, and the usual eliminations, in which an atom or group moves through a ring of up to six to another that then leaves. It sought the saddles of up to six with low products. DFT followed the loss of each ligand from a metal, and what the potential found likeliest of the rest. Retro-ene steps, those that break two bonds of a ring, and most within one alkyl group weren't searched.", "structures": "The lowest few forms of each low spin, and the saddles, were relaxed in PBE0-D3(BJ), which also gave the harmonic vibrations. That used x2c-TZVPPall on C and H, and the energies' basis on other atoms.", "energies": "Single points on those structures, each with a search for lower electronic states, in x2c-TZVPPall (quadruple zeta from K on) with added diffuse functions, and with no counterpoise correction. Open shells are unrestricted, and so is a singlet where that lowers it. Each species has the spin that is lowest in ωB97M-V, which is the main method, and a saddle has the molecule's. ωB97M(2) is a double hybrid, which can fail badly for a partly filled d shell.", "CCSD(T)": "On restricted Hartree–Fock orbitals, in x2c-TZVPPall, plus MP2's change on going to x2c-QZVPPall with added diffuse functions. Hf to Hg instead have cc-pwCVTZ-PP and cc-pwCVQZ-PP, with core potentials. The valence is correlated, with any shells just under it. It isn't extrapolated to a complete basis.", "plane_waves": "Four functionals that are used on metals' surfaces are shown for comparison, and enter no rate. They are PAW single points on the same structures and spins, with 10 Å or more between periodic images, and cutoffs centred on 510 or 570 eV. RPBE has no dispersion, and optB88-vdW is close kin to rev-vdW-DF2, so their agreement shows little.", "thermal_terms": "An ideal gas of rigid rotors with unscaled harmonic vibrations, in one conformer. The entropy of modes under about 100 cm⁻¹ is damped by Grimme's formula. All the methods share these terms, and the spin–orbit shift.", "charges_and_bond_orders": "Intrinsic charges come from the DFT code's own form of intrinsic atomic orbitals, and bond orders are Wiberg–Mayer indices in similar orbitals.", "rates": "A channel with a saddle has transition-state theory's rate, with no tunnelling. One without is a rough ceiling, as no path was calculated: the equilibrium constant, times the rate at which its products would rejoin at every collision of hard spheres 5 Å across. That ceiling and kT/h cap every channel. A barrier to rejoining, a change of spin or the need to line up can make the real rate lower by powers of ten. Each is then slowed to 100 Pa of N2 by Lindemann and Hinshelwood's formula, with strong collisions and harmonic states. They're forward rates alone, and an error of 10 kJ/mol changes one 8-fold at 300 °C. The shared entropies' error can be tenfold too, and isn't in the spread."}, "check_against_measurements": "On 25 measured binding enthalpies of neutral ligands (mostly CO on transition metals, and amines and ethers on group 13), ωB97M-V is off by a mean of 13 kJ/mol (12%), and misses the marks that were set beforehand. On 30 measured transition metals' bond enthalpies (nearly all to F, Cl or methyl, and none of them to Zr or Hf), ωB97M-V is off by a mean of 18 kJ/mol (4.8%), and passes the marks that were set beforehand. Those had too few cases like this molecule's fastest channel to check it. Against 5 measured rates of silanes' and aluminium alkyls' eliminations at high pressure, the rates were off by a mean factor of 18.1 in ωB97M-V, 19.8 in PBE0-D3(BJ) and 86.0 in r²SCAN-D4. As free-energy barriers, in ωB97M-V, 8 differences between them of over 0.2 eV (0.68 on average) were 29% off, and 100% had the right sign. So ωB97M-V missed our pass mark (tenfold, with differences under 50% off and 85% right in sign). No transition metal's rate was checked, nor the slowing at low pressure.", "searched": {"starts_of_the_molecule": 34, "channels_ranked_by_the_learned_potential": 10, "saddles_sought": 0, "saddles_that_it_found": 0}, "doubts": ["Some of these results are doubtful; see the notes after them."], "channels": [{"reaction": "Ir(Me-amd)(CO)2 → Ir(Me-amd)(CO) + CO", "how": "a ligand leaves the metal", "products_less_the_molecule": {"enthalpy_at_298_K_kJ_per_mol": {"ωB97M-V": 263.0, "PBE0-D3(BJ)": 292.7, "r²SCAN-D4": 302.3, "ωB97M(2)": 280.7, "CCSD(T)": 270.3}, "agreement": "They agree on its sign, and span 39 kJ/mol, or 15% of ωB97M-V's.", "the_same_in_plane_waves": {"rev-vdW-DF2": 286.3, "r²SCAN+rVV10": 301.1, "optB88-vdW": 280.8, "RPBE": 262.1}, "spin–orbit_shift_within_those_kJ_per_mol (self-consistent two-component PBE0's)": -5.9, "PBE0-D3(BJ)_entropy_at_298_K_and_1_bar_J_per_mol_K": 161}, "ceiling_on_the_forward_rate_at_300_°C": {"log10_per_s_in_100_Pa_of_N2": {"ωB97M-V": -5.5, "PBE0-D3(BJ)": -8.2, "r²SCAN-D4": -9.1, "ωB97M(2)": -7.1, "CCSD(T)": -6.2}, "in_ωB97M-V": {"at_high_pressure": {"log10_per_s": -5.5, "Arrhenius_energy_kJ_per_mol": 263, "log10_of_the_prefactor_per_s": 18.5}, "log10_of_the_share_of_10_Pa_of_this_reactant_that_this_step_alone_would_split_at_equilibrium": -5.7}}}, {"reaction": "Ir(Me-amd)(CO)2 → Ir(CO)2 + Me-amd", "how": "a ligand leaves the metal", "products_less_the_molecule": {"enthalpy_at_298_K_kJ_per_mol": {"ωB97M-V": 396.9, "PBE0-D3(BJ)": 411.2, "r²SCAN-D4": 410.6, "ωB97M(2)": 440.4, "CCSD(T)": 424.4}, "agreement": "They agree on its sign, and span 44 kJ/mol, or 11% of ωB97M-V's.", "the_same_in_plane_waves": {"rev-vdW-DF2": 419.8, "r²SCAN+rVV10": 413.7, "optB88-vdW": 408.0, "RPBE": 356.9}, "spin–orbit_shift_within_those_kJ_per_mol (self-consistent two-component PBE0's)": -29.5, "PBE0-D3(BJ)_entropy_at_298_K_and_1_bar_J_per_mol_K": 178}, "ceiling_on_the_forward_rate_at_300_°C": {"log10_per_s_in_100_Pa_of_N2": {"ωB97M-V": -16.9, "PBE0-D3(BJ)": -18.2, "r²SCAN-D4": -18.2, "ωB97M(2)": -20.9, "CCSD(T)": -19.4}, "in_ωB97M-V": {"at_high_pressure": {"log10_per_s": -16.9, "Arrhenius_energy_kJ_per_mol": 400, "log10_of_the_prefactor_per_s": 19.5}, "log10_of_the_share_of_10_Pa_of_this_reactant_that_this_step_alone_would_split_at_equilibrium": -11.3}}}], "these_channels_together": {"conditions": "10 Pa of the vapour in 100 Pa of N2. In ωB97M-V at 300 °C the fastest is Ir(Me-amd)(CO)2 → Ir(Me-amd)(CO) + CO, which has only a ceiling. It's for single molecules, with no oligomer counted.", "fastest_of_them_at_300_°C": "the same in every method", "log10_of_the_ceiling_on_the_forward_rate_per_s": {"100 °C": {"ωB97M-V": -18.4, "PBE0-D3(BJ)": -22.5, "r²SCAN-D4": -23.9, "ωB97M(2)": -20.9, "CCSD(T)": -19.4}, "200 °C": {"ωB97M-V": -10.6, "PBE0-D3(BJ)": -13.9, "r²SCAN-D4": -14.9, "ωB97M(2)": -12.5, "CCSD(T)": -11.4}, "300 °C": {"ωB97M-V": -5.5, "PBE0-D3(BJ)": -8.2, "r²SCAN-D4": -9.1, "ωB97M(2)": -7.1, "CCSD(T)": -6.2}, "400 °C": {"ωB97M-V": -1.9, "PBE0-D3(BJ)": -4.2, "r²SCAN-D4": -5.0, "ωB97M(2)": -3.3, "CCSD(T)": -2.5}}, "spread_across_methods_in_powers_of_ten": {"100 °C": 5.5, "200 °C": 4.3, "300 °C": 3.6, "400 °C": 3.0}, "°C_at_which_the_ceiling_on_the_forward_rate_reaches_0.01_per_s": {"ωB97M-V": 400, "PBE0-D3(BJ)": 475, "r²SCAN-D4": 500, "ωB97M(2)": 445, "CCSD(T)": 415}, "°C_at_which_Ir(Me-amd)(CO)2 → Ir(Me-amd)(CO) + CO_alone_would_split_1%_of_10_Pa_of_its_reactant_at_equilibrium": {"ωB97M-V": 550, "PBE0-D3(BJ)": 640, "r²SCAN-D4": 670, "ωB97M(2)": 605, "CCSD(T)": 570}}, "species": [{"species": "Ir(Me-amd)(CO)2", "spin_in_ωB97M-V": "singlet", "spins_relaxed_in_DFT": ["singlet"], "in_PBE0-D3(BJ)": {"ligands": [{"ligand": "Me-amd", "count": 1, "distances_Å": {"Ir–N": [2.069, 2.072]}, "summed_bond_order": 0.8, "intrinsic_charge_e": -0.31}, {"ligand": "CO", "count": 2, "distances_Å": {"Ir–C": [1.841]}, "summed_bond_order": 1.14, "intrinsic_charge_e": -0.09}], "centre's_charge_e": {"intrinsic": 0.49, "Bader": 0.75}, "dipole_moment_D": 5.13, "highest_filled_level_eV": -5.95, "orbital_gap_eV": 4.58, "zero_point_energy_kJ_per_mol": 392.1, "entropy_at_298_K_J_per_mol_K": 492, "atoms_Å": "Ir 0.000 0.000 0.000; C -1.523 -1.734 2.329; H -1.464 -1.823 3.417; H -1.446 -2.742 1.904; H -2.513 -1.348 2.081; N -0.520 -0.856 1.811; C 0.662 -0.620 2.363; C 1.096 -1.140 3.688; H 2.005 -0.653 4.031; H 1.285 -2.214 3.621; H 0.314 -0.988 4.432; N 1.380 0.129 1.541; C 2.741 0.533 1.711; H 2.883 1.526 1.281; H 3.027 0.589 2.764; H 3.437 -0.147 1.207; C -1.457 -0.341 -1.072; O -2.375 -0.575 -1.714; C 0.838 0.851 -1.401; O 1.390 1.380 -2.253"}}, {"species": "Ir(Me-amd)(CO)", "spin_in_ωB97M-V": "singlet", "spins_relaxed_in_DFT": ["singlet", "triplet"], "in_PBE0-D3(BJ)": {"ligands": [{"ligand": "Me-amd", "count": 1, "distances_Å": {"Ir–N": [1.957, 2.093]}, "summed_bond_order": 1.18, "intrinsic_charge_e": -0.14}, {"ligand": "CO", "count": 1, "distances_Å": {"Ir–C": [1.812]}, "summed_bond_order": 1.31, "intrinsic_charge_e": -0.16}], "centre's_charge_e": {"intrinsic": 0.31, "Bader": 0.55}, "atoms_Å": "Ir 0.000 0.000 0.000; C -1.834 -1.487 1.966; H -1.845 -2.387 2.585; H -2.688 -1.528 1.281; H -1.966 -0.624 2.620; N -0.598 -1.371 1.262; C 0.234 -2.326 0.859; C 0.223 -3.731 1.350; H -0.185 -4.397 0.586; H 1.236 -4.063 1.578; H -0.381 -3.828 2.249; N 1.055 -1.807 -0.032; C 2.082 -2.522 -0.725; H 2.193 -3.546 -0.361; H 1.865 -2.572 -1.797; H 3.046 -2.019 -0.611; C -1.168 1.337 0.365; O -1.946 2.141 0.644"}}, {"species": "CO", "spin_in_ωB97M-V": "singlet", "in_PBE0-D3(BJ)": {"bond_lengths_Å": {"C–O": [1.12]}, "atoms_Å": "C 0.000 0.000 0.000; O -1.112 0.001 -0.160"}}, {"species": "Ir(CO)2", "spin_in_ωB97M-V": "doublet", "spins_relaxed_in_DFT": ["doublet"], "in_PBE0-D3(BJ)": {"ligands": [{"ligand": "CO", "count": 2, "distances_Å": {"Ir–C": [1.907]}, "summed_bond_order": 0.9, "intrinsic_charge_e": -0.01}], "centre's_charge_e": {"intrinsic": 0.02, "Bader": 0.24}, "atoms_Å": "Ir 0.000 0.000 0.000; C 1.073 -1.575 -0.072; O 1.711 -2.512 -0.112; C -1.078 1.572 0.078; O -1.720 2.505 0.125"}}, {"species": "Me-amd", "spin_in_ωB97M-V": "doublet", "in_PBE0-D3(BJ)": {"bond_lengths_Å": {"C–H": [1.09, 1.1], "C–N": [1.32, 1.33, 1.43], "C–C": [1.5]}, "atoms_Å": "C 0.000 0.000 0.000; H -0.305 0.853 -0.605; H 0.643 0.364 0.812; H -0.892 -0.425 0.479; N 0.674 -0.959 -0.820; C 1.104 -2.068 -0.248; C 0.920 -2.362 1.213; H -0.140 -2.379 1.479; H 1.360 -3.327 1.449; H 1.391 -1.594 1.831; N 1.739 -3.004 -0.951; C 1.951 -2.793 -2.351; H 1.500 -3.632 -2.890; H 1.565 -1.849 -2.737; H 3.027 -2.865 -2.543"}}], "relaxed_again_in_plane_waves": {"method": "From the same search, relaxed in rev-vdW-DF2 with the spin held, and with vibrations by finite differences. Its entropy is harmonic, at 1 bar, with softer modes raised to 50 cm⁻¹.", "species": [{"species": "Ir(Me-amd)(CO)2", "in_rev-vdW-DF2": {"spin": "singlet", "entropy_at_298_K_J_per_mol_K": 522, "wavenumbers_cm⁻¹_(imaginary_as_negative)": "38 46 52 69 72 83 91 120 140 191 221 239 325 379 514 518 522 526 528 556 564 592 630 796 922 1006 1063 1082 1100 1124 1147 1232 1348 1387 1402 1421 1426 1432 1439 1453 1454 1512 1528 1973 2036 2892 2898 2955 2960 2965 3006 3008 3015 3056"}}]}, "notes_on_the_results": {"doubts": ["ωB97M-V's energy of Ir(Me-amd)(CO)2 → Ir(CO)2 + Me-amd is 27 kJ/mol below CCSD(T)'s 468 (both electronic), so the main value is unsure.", "Ir(CO)2 has a degenerate ground state, whose spin–orbit lowering (about 42 kJ/mol to first order) is treated only roughly, and may be off by half or more. Every method shares that error.", "The DFT code warned of Me-amd in CCSD(T) (reference not lowest), so that method's value is less sure."]}, "run_times": ["search over shapes, conformers and spins, with the learned potential OrbMol-v2, 5 runs (2 to 20 atoms): 9 to 258 s each on 4 vCPUs (AMD EPYC, Intel Xeon).", "rev-vdW-DF2 relaxations and vibrations in plane waves, in the DFT code (20 atoms): 2,117 s on 8 vCPUs (AMD EPYC).", "single points in four functionals in plane waves, in the DFT code, in which at least one calculation stopped for want of memory, 3 runs (18 to 20 atoms): 112 to 115 s each on 8 vCPUs (AMD EPYC).", "single points in four functionals in plane waves, in the DFT code, 3 runs (18 to 20 atoms): 112 to 170 s each on 16 vCPUs (AMD EPYC).", "PBE0-D3(BJ) relaxations and vibrations, in the DFT code, 2 runs (18 to 20 atoms): 577 to 1,015 s each on 8 vCPUs (AMD EPYC).", "single points in four functionals, with PBE0's charges and bond orders, in the DFT code, 2 runs (18 to 20 atoms): 283 to 701 s each on 8 vCPUs (AMD EPYC).", "survey of the ways to fall apart, with the learned potential OrbMol-v2 (20 atoms): 75 s on 4 vCPUs (AMD EPYC).", "PBE0 single points without and with spin–orbit coupling, in the DFT code, 2 runs (18 to 20 atoms): 18 to 30 s each on 8 vCPUs (AMD EPYC).", "CCSD(T) in a triple-zeta basis, and MP2 in a quadruple-zeta one, in the DFT code (20 atoms): 35 s on one H200.", "CCSD(T) in a triple-zeta basis, and MP2 in a quadruple-zeta one, in the DFT code (18 atoms): 439 s on 32 vCPUs (AMD EPYC).", "PBE0-D3(BJ) relaxations and vibrations, in the DFT code, 3 runs (2 to 15 atoms): 9 to 1,959 s each on 4 vCPUs (AMD EPYC).", "single points in four functionals, with PBE0's charges and bond orders, in the DFT code, 3 runs (2 to 15 atoms): 7 to 374 s each on 4 vCPUs (AMD EPYC).", "PBE0 single points without and with spin–orbit coupling, in the DFT code, 3 runs (2 to 15 atoms): 4 to 129 s each on 4 vCPUs (AMD EPYC).", "CCSD(T) in a triple-zeta basis, and MP2 in a quadruple-zeta one, in the DFT code (2 atoms): 4 s on 4 vCPUs (AMD EPYC).", "single points in four functionals in plane waves, in the DFT code, 3 runs (2 to 15 atoms): 57 to 160 s each on 8 vCPUs (AMD EPYC).", "CCSD(T) in a triple-zeta basis, and MP2 in a quadruple-zeta one, in the DFT code (5 atoms): 222 s on 8 vCPUs (AMD EPYC).", "CCSD(T) in a triple-zeta basis, and MP2 in a quadruple-zeta one, in the DFT code, 2 runs (15 atoms): 360 to 673 s each on 16 vCPUs (AMD EPYC, Intel Xeon)."]}